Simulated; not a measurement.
{"material": "amorphous Al₀.₇Si₀.₃O₀.₃₇N₀.₈₆ on GaN", "family": "amorphous insulators on GaN and silicon carbide", "design": {"channel": "GaN", "host": "Al", "guest": "Si", "share": 0.3, "nitrogen": 0.7}, "what": "one periodic stack of amorphous Al₀.₇Si₀.₃O₀.₃₇N₀.₈₆ and GaN(0001), with two interfaces", "formula": "Al45Ga120H18N179O26Si19", "method": "Quenched from the melt with the learned potential PET-MAD, and partly relaxed in r²SCAN with the channel's inner planes held. The barriers use this stack's line-up, HSE06 edges for the channel, and dielectric-dependent PBE0 edges for the vibrating glass. The channel is two mirrored halves, whose backs are capped with hydrogen and face each other across a gap.", "check_against_measurements": {"summary": "Barriers for holes were compared with 18 photoemission values from three groups, mostly of simple oxides on GaN. A change of insulator within one group's values was 0.63 eV off, against 1.03 eV for predicting no change, but among the metal oxides alone it was hardly better than predicting no change. Barriers for electrons failed the same check (1.6 eV off, no better than no change), and oxynitrides, the interface's own dipole and the other properties are unchecked.", "properties": {"barrier for holes": {"bar": "missed, with an error in a change of 0.63 eV, where 0.5 was allowed and predicting no change gives 1.03", "least_change_taken_as_resolved": "0.65 eV"}}, "failed": {"barrier for electrons": "an error in a change of 1.63 eV, against a bar of 0.50 and 1.60 for predicting no change"}}, "known_limit": "Against 12 measured cases on GaN and SiC, ten of this method's conduction edges were within about 0.8 eV, as often high as low. MgO's was about 3 eV too low, and that of an oxide of Al and Ti 1.5 eV too high. So a change in the barrier for electrons between insulators was no better than predicting none.", "caveats": ["By our own rule, a cell is partly crystallised if its cations' strongest Bragg peak is over half a perfect crystal's. Glassy ones have 0.15 to 0.4 of it, and some lie between.", "The hybrid's gaps of these glasses can miss those of real films by about 2 eV either way. Silica's is 9.9 eV against a measured 8.9 (Afanas'ev and Stesmans, 2000), and MgO's barriers on GaN are 2.3 eV for holes and 0.1 for electrons, against a measured 1.2 and 2.8 (Supardan and colleagues, 2019)."], "quench_ps": 13.8, "partly_crystallised": false, "strongest_bragg_peak_of_the_cations": 0.313, "barriers_ev": {"electrons": 0.981, "holes": 0.673}, "r2scan_gap_at_one_k_point_ev": 1.856, "largest_force_left_ev_angstrom": 0.065, "structure_from_learned_potential": {"lattice_angstrom": [[9.567, 5.524, 0.0], [-9.567, 5.524, 0.0], [0.0, 0.0, 48.375]], "sites_fractional": [["Ga", 0.0047, 0.5043, 0.5799], ["Ga", 0.1775, 0.8476, 0.5812], ["Ga", 0.0062, 0.0052, 0.581], ["Ga", 0.1653, 0.3346, 0.5796], ["Ga", 0.3343, 0.6689, 0.5799], ["Ga", 0.3478, 0.1837, 0.5803], ["Ga", 0.5045, 0.509, 0.5775], ["Ga", 0.6695, 0.8383, 0.5819], ["Ga", 0.5032, 0.0046, 0.581], ["Ga", 0.6749, 0.3469, 0.5809], ["Ga", 0.8453, 0.6829, 0.5814], ["Ga", 0.8315, 0.166, 0.5814], ["N", 0.1711, 0.6759, 0.5677], ["N", 0.3411, 0.0108, 0.567], ["N", 0.1745, 0.1733, 0.5673], ["N", 0.3315, 0.5023, 0.5661], ["N", 0.5011, 0.8372, 0.5668], ["N", 0.5106, 0.3461, 0.5651], ["N", 0.6767, 0.6768, 0.5672], ["N", 0.8368, 0.0009, 0.5666], ["N", 0.6681, 0.1745, 0.5681], ["N", 0.8421, 0.5125, 0.5667], ["N", 0.0104, 0.8425, 0.5667], ["N", 0.998, 0.3345, 0.5666], ["Ga", 0.1672, 0.6682, 0.5268], ["Ga", 0.3346, 0.0013, 0.5267], ["Ga", 0.1677, 0.1672, 0.5268], ["Ga", 0.3325, 0.5, 0.526], ["Ga", 0.5006, 0.8341, 0.5266], ["Ga", 0.5014, 0.3344, 0.5258], ["Ga", 0.6692, 0.6691, 0.5266], ["Ga", 0.8336, 0.9996, 0.5268], ["Ga", 0.667, 0.1678, 0.5272], ["Ga", 0.8343, 0.5018, 0.5266], ["Ga", 0.0014, 0.8345, 0.5265], ["Ga", 0.999, 0.3329, 0.5265], ["N", 0.0, 0.5, 0.5131], ["N", 0.1667, 0.8333, 0.5131], ["N", 0.0, 0.0, 0.5131], ["N", 0.1667, 0.3333, 0.5131], ["N", 0.3333, 0.6667, 0.5131], ["N", 0.3333, 0.1667, 0.5131], ["N", 0.5, 0.5, 0.5131], ["N", 0.6667, 0.8333, 0.5131], ["N", 0.5, 0.0, 0.5131], ["N", 0.6667, 0.3333, 0.5131], ["N", 0.8333, 0.6667, 0.5131], ["N", 0.8333, 0.1667, 0.5131], ["Ga", 0.0, 0.5, 0.4726], ["Ga", 0.1667, 0.8333, 0.4726], ["Ga", 0.0, 0.0, 0.4726], ["Ga", 0.1667, 0.3333, 0.4726], ["Ga", 0.3333, 0.6667, 0.4726], ["Ga", 0.3333, 0.1667, 0.4726], ["Ga", 0.5, 0.5, 0.4726], ["Ga", 0.6667, 0.8333, 0.4726], ["Ga", 0.5, 0.0, 0.4726], ["Ga", 0.6667, 0.3333, 0.4726], ["Ga", 0.8333, 0.6667, 0.4726], ["Ga", 0.8333, 0.1667, 0.4726], ["N", 0.1667, 0.6667, 0.4594], ["N", 0.3333, 1.0, 0.4594], ["N", 0.1667, 0.1667, 0.4594], ["N", 0.3333, 0.5, 0.4594], ["N", 0.5, 0.8333, 0.4594], ["N", 0.5, 0.3333, 0.4594], ["N", 0.6667, 0.6667, 0.4594], ["N", 0.8333, 1.0, 0.4594], ["N", 0.6667, 0.1667, 0.4594], ["N", 0.8333, 0.5, 0.4594], ["N", 0.0, 0.8333, 0.4594], ["N", 1.0, 0.3333, 0.4594], ["Ga", 0.1667, 0.6667, 0.4189], ["Ga", 0.3333, 1.0, 0.4189], ["Ga", 0.1667, 0.1667, 0.4189], ["Ga", 0.3333, 0.5, 0.4189], ["Ga", 0.5, 0.8333, 0.4189], ["Ga", 0.5, 0.3333, 0.4189], ["Ga", 0.6667, 0.6667, 0.4189], ["Ga", 0.8333, 1.0, 0.4189], ["Ga", 0.6667, 0.1667, 0.4189], ["Ga", 0.8333, 0.5, 0.4189], ["Ga", 0.0, 0.8333, 0.4189], ["Ga", 1.0, 0.3333, 0.4189], ["N", 0.0, 0.5, 0.4057], ["N", 0.1667, 0.8333, 0.4057], ["N", 0.0, 0.0, 0.4057], ["N", 0.1667, 0.3333, 0.4057], ["N", 0.3333, 0.6667, 0.4057], ["N", 0.3333, 0.1667, 0.4057], ["N", 0.5, 0.5, 0.4057], ["N", 0.6667, 0.8333, 0.4057], ["N", 0.5, 0.0, 0.4057], ["N", 0.6667, 0.3333, 0.4057], ["N", 0.8333, 0.6667, 0.4057], ["N", 0.8333, 0.1667, 0.4057], ["Ga", 0.0, 0.5, 0.3652], ["Ga", 0.1667, 0.8333, 0.3652], ["Ga", 0.0, 0.0, 0.3652], ["Ga", 0.1667, 0.3333, 0.3652], ["Ga", 0.3333, 0.6667, 0.3652], ["Ga", 0.3333, 0.1667, 0.3652], ["Ga", 0.5, 0.5, 0.3652], ["Ga", 0.6667, 0.8333, 0.3652], ["Ga", 0.5, 0.0, 0.3652], ["Ga", 0.6667, 0.3333, 0.3652], ["Ga", 0.8333, 0.6667, 0.3652], ["Ga", 0.8333, 0.1667, 0.3652], ["N", 0.1667, 0.6667, 0.352], ["N", 0.3333, 1.0, 0.352], ["N", 0.1667, 0.1667, 0.352], ["N", 0.3333, 0.5, 0.352], ["N", 0.5, 0.8333, 0.352], ["N", 0.5, 0.3333, 0.352], ["N", 0.6667, 0.6667, 0.352], ["N", 0.8333, 1.0, 0.352], ["N", 0.6667, 0.1667, 0.352], ["N", 0.8333, 0.5, 0.352], ["N", 0.0, 0.8333, 0.352], ["N", 1.0, 0.3333, 0.352], ["H", 0.3333, 1.0, 0.3309], ["H", 0.1667, 0.1667, 0.3309], ["H", 0.3333, 0.5, 0.3309], ["H", 0.5, 0.8333, 0.3309], ["H", 0.6667, 0.6667, 0.3309], ["H", 0.6667, 0.1667, 0.3309], ["H", 0.8333, 0.5, 0.3309], ["H", 0.0, 0.8333, 0.3309], ["H", 1.0, 0.3333, 0.3309], ["Ga", 0.0035, 0.5001, 0.9989], ["Ga", 0.1708, 0.8364, 0.9999], ["Ga", 0.0046, 0.0012, 0.9991], ["Ga", 0.1692, 0.3348, 0.9997], ["Ga", 0.3341, 0.665, 0.9967], ["Ga", 0.3376, 0.171, 0.0009], ["Ga", 0.5041, 0.5013, 0.0016], ["Ga", 0.6678, 0.8338, 0.9991], ["Ga", 0.505, 0.0026, 0.0001], ["Ga", 0.6688, 0.3379, 0.9984], ["Ga", 0.84, 0.6712, 0.0007], ["Ga", 0.8409, 0.1737, 0.0008], ["N", 0.1708, 0.6691, 0.0127], ["N", 0.338, 0.0031, 0.0132], ["N", 0.1693, 0.1674, 0.0136], ["N", 0.3372, 0.5028, 0.0124], ["N", 0.5005, 0.8324, 0.0124], ["N", 0.5037, 0.3359, 0.014], ["N", 0.6707, 0.6694, 0.0132], ["N", 0.8357, 0.0013, 0.0124], ["N", 0.6708, 0.1709, 0.0131], ["N", 0.8362, 0.502, 0.0123], ["N", 0.0049, 0.8364, 0.0137], ["N", 0.0048, 0.3367, 0.0145], ["Ga", 0.1675, 0.6667, 0.053], ["Ga", 0.3339, 0.0002, 0.0536], ["Ga", 0.1667, 0.1668, 0.0536], ["Ga", 0.3334, 0.5008, 0.0532], ["Ga", 0.4995, 0.8325, 0.053], ["Ga", 0.5008, 0.3334, 0.054], ["Ga", 0.6674, 0.6675, 0.0537], ["Ga", 0.8338, 0.0001, 0.0532], ["Ga", 0.6673, 0.1675, 0.0535], ["Ga", 0.8339, 0.4997, 0.0531], ["Ga", 0.001, 0.8342, 0.0538], ["Ga", 0.0008, 0.334, 0.054], ["N", 0.0, 0.5, 0.0669], ["N", 0.1667, 0.8333, 0.0669], ["N", 0.0, 0.0, 0.0669], ["N", 0.1667, 0.3333, 0.0669], ["N", 0.3333, 0.6667, 0.0669], ["N", 0.3333, 0.1667, 0.0669], ["N", 0.5, 0.5, 0.0669], ["N", 0.6667, 0.8333, 0.0669], ["N", 0.5, 0.0, 0.0669], ["N", 0.6667, 0.3333, 0.0669], ["N", 0.8333, 0.6667, 0.0669], ["N", 0.8333, 0.1667, 0.0669], ["Ga", 0.0, 0.5, 0.1074], ["Ga", 0.1667, 0.8333, 0.1074], ["Ga", 0.0, 0.0, 0.1074], ["Ga", 0.1667, 0.3333, 0.1074], ["Ga", 0.3333, 0.6667, 0.1074], ["Ga", 0.3333, 0.1667, 0.1074], ["Ga", 0.5, 0.5, 0.1074], ["Ga", 0.6667, 0.8333, 0.1074], ["Ga", 0.5, 0.0, 0.1074], ["Ga", 0.6667, 0.3333, 0.1074], ["Ga", 0.8333, 0.6667, 0.1074], ["Ga", 0.8333, 0.1667, 0.1074], ["N", 0.1667, 0.6667, 0.1206], ["N", 0.3333, 1.0, 0.1206], ["N", 0.1667, 0.1667, 0.1206], ["N", 0.3333, 0.5, 0.1206], ["N", 0.5, 0.8333, 0.1206], ["N", 0.5, 0.3333, 0.1206], ["N", 0.6667, 0.6667, 0.1206], ["N", 0.8333, 1.0, 0.1206], ["N", 0.6667, 0.1667, 0.1206], ["N", 0.8333, 0.5, 0.1206], ["N", 0.0, 0.8333, 0.1206], ["N", 1.0, 0.3333, 0.1206], ["Ga", 0.1667, 0.6667, 0.1611], ["Ga", 0.3333, 1.0, 0.1611], ["Ga", 0.1667, 0.1667, 0.1611], ["Ga", 0.3333, 0.5, 0.1611], ["Ga", 0.5, 0.8333, 0.1611], ["Ga", 0.5, 0.3333, 0.1611], ["Ga", 0.6667, 0.6667, 0.1611], ["Ga", 0.8333, 1.0, 0.1611], ["Ga", 0.6667, 0.1667, 0.1611], ["Ga", 0.8333, 0.5, 0.1611], ["Ga", 0.0, 0.8333, 0.1611], ["Ga", 1.0, 0.3333, 0.1611], ["N", 0.0, 0.5, 0.1743], ["N", 0.1667, 0.8333, 0.1743], ["N", 0.0, 0.0, 0.1743], ["N", 0.1667, 0.3333, 0.1743], ["N", 0.3333, 0.6667, 0.1743], ["N", 0.3333, 0.1667, 0.1743], ["N", 0.5, 0.5, 0.1743], ["N", 0.6667, 0.8333, 0.1743], ["N", 0.5, 0.0, 0.1743], ["N", 0.6667, 0.3333, 0.1743], ["N", 0.8333, 0.6667, 0.1743], ["N", 0.8333, 0.1667, 0.1743], ["Ga", 0.0, 0.5, 0.2148], ["Ga", 0.1667, 0.8333, 0.2148], ["Ga", 0.0, 0.0, 0.2148], ["Ga", 0.1667, 0.3333, 0.2148], ["Ga", 0.3333, 0.6667, 0.2148], ["Ga", 0.3333, 0.1667, 0.2148], ["Ga", 0.5, 0.5, 0.2148], ["Ga", 0.6667, 0.8333, 0.2148], ["Ga", 0.5, 0.0, 0.2148], ["Ga", 0.6667, 0.3333, 0.2148], ["Ga", 0.8333, 0.6667, 0.2148], ["Ga", 0.8333, 0.1667, 0.2148], ["N", 0.1667, 0.6667, 0.228], ["N", 0.3333, 1.0, 0.228], ["N", 0.1667, 0.1667, 0.228], ["N", 0.3333, 0.5, 0.228], ["N", 0.5, 0.8333, 0.228], ["N", 0.5, 0.3333, 0.228], ["N", 0.6667, 0.6667, 0.228], ["N", 0.8333, 1.0, 0.228], ["N", 0.6667, 0.1667, 0.228], ["N", 0.8333, 0.5, 0.228], ["N", 0.0, 0.8333, 0.228], ["N", 1.0, 0.3333, 0.228], ["H", 0.3333, 1.0, 0.2491], ["H", 0.1667, 0.1667, 0.2491], ["H", 0.3333, 0.5, 0.2491], ["H", 0.5, 0.8333, 0.2491], ["H", 0.6667, 0.6667, 0.2491], ["H", 0.6667, 0.1667, 0.2491], ["H", 0.8333, 0.5, 0.2491], ["H", 0.0, 0.8333, 0.2491], ["H", 1.0, 0.3333, 0.2491], ["N", 0.4961, 0.6952, 0.8083], ["N", 0.3704, 0.3946, 0.8082], ["N", 0.4114, 0.2512, 0.7596], ["N", 0.5104, 0.0069, 0.9593], ["Si", 0.8456, 0.1507, 0.7908], ["N", 0.4664, 0.345, 0.9139], ["O", 0.4024, 0.5913, 0.7097], ["N", 0.0257, 0.4953, 0.9603], ["O", 0.8543, 0.484, 0.897], ["N", 0.9967, 0.1658, 0.6704], ["N", 0.9031, 0.7526, 0.7161], ["Al", 0.325, 0.8065, 0.6356], ["Al", 0.3305, 0.1773, 0.8965], ["N", 0.8603, 0.7957, 0.7739], ["N", 0.7945, 0.1344, 0.7134], ["Al", 0.9182, 0.3322, 0.7157], ["O", 0.0516, 0.0171, 0.7258], ["Al", 0.7993, 0.6129, 0.7849], ["Si", 0.7791, 0.3469, 0.8724], ["Si", 0.3525, 0.3498, 0.7727], ["N", 0.8469, 0.1868, 0.96], ["O", 0.822, 0.6549, 0.8621], ["N", 0.1811, 0.6542, 0.9088], ["Al", 0.4837, 0.0104, 0.8905], ["Si", 0.5293, 0.5074, 0.8982], ["Al", 0.528, 0.7585, 0.8879], ["N", 0.8101, 0.1139, 0.6188], ["Al", 0.3037, 0.8479, 0.7577], ["Al", 0.0021, 0.8391, 0.7496], ["Si", 0.5027, 0.3355, 0.9479], ["N", 0.358, 0.8646, 0.7979], ["N", 0.2173, 0.8992, 0.6234], ["Al", 0.1707, 0.1714, 0.9483], ["Al", 0.1556, 0.4931, 0.7631], ["N", 0.6659, 0.8291, 0.9584], ["O", 0.0568, 0.9009, 0.6696], ["Si", 0.6783, 0.5347, 0.8463], ["Si", 0.5379, 0.3919, 0.6292], ["O", 0.8931, 0.5151, 0.7981], ["O", 0.1186, 0.3177, 0.6181], ["Al", 0.5512, 0.0306, 0.7908], ["Al", 0.3158, 0.6284, 0.6819], ["O", 0.9794, 0.414, 0.7504], ["O", 0.0737, 0.3021, 0.7164], ["N", 0.3216, 0.6434, 0.6209], ["N", 0.3345, 0.6809, 0.9564], ["N", 0.7092, 0.9823, 0.7982], ["Si", 0.1463, 0.3152, 0.6845], ["N", 0.6875, 0.3849, 0.85], ["Si", 0.85, 0.6486, 0.8956], ["N", 0.6345, 0.8813, 0.8618], ["Al", 0.985, 0.1444, 0.6317], ["N", 0.0064, 0.0014, 0.9588], ["O", 0.5233, 0.2668, 0.7136], ["Si", 0.0478, 0.8804, 0.6338], ["Al", 0.3153, 0.9306, 0.6883], ["Al", 0.6756, 0.1775, 0.9512], ["Si", 0.4675, 0.5019, 0.688], ["N", 0.3374, 0.0152, 0.91], ["Al", 0.837, 0.0022, 0.9483], ["Al", 0.5592, 0.415, 0.7405], ["N", 0.8407, 0.0296, 0.9128], ["N", 0.999, 0.5051, 0.6203], ["Al", 0.7259, 0.7521, 0.7164], ["N", 0.6775, 0.169, 0.8841], ["Al", 0.3433, 0.0109, 0.9484], ["Al", 0.5246, 0.2256, 0.8444], ["N", 0.9139, 0.7122, 0.6229], ["O", 0.8295, 0.9104, 0.6923], ["Al", 0.8055, 0.5515, 0.7155], ["Al", 0.9916, 0.4634, 0.819], ["Al", 0.8314, 0.4005, 0.7686], ["N", 0.3609, 0.1981, 0.859], ["Si", 0.4853, 0.6498, 0.6294], ["Si", 0.657, 0.9843, 0.632], ["O", 0.1895, 0.3433, 0.8457], ["O", 0.5393, 0.4962, 0.9623], ["Al", 0.7578, 0.0416, 0.8817], ["Al", 0.1393, 0.4766, 0.6338], ["Al", 0.6232, 0.8512, 0.8259], ["Al", 0.5051, 0.8408, 0.9466], ["N", 0.6444, 0.8317, 0.7396], ["O", 0.4708, 0.6185, 0.6638], ["Al", 0.0067, 0.8377, 0.9448], ["Si", 0.9788, 0.9062, 0.6976], ["N", 0.5257, 0.505, 0.8623], ["Al", 0.3358, 0.6915, 0.7962], ["Al", 0.6443, 0.0028, 0.7329], ["Si", 0.3849, 0.066, 0.6332], ["Al", 0.0093, 0.2805, 0.8487], ["N", 0.62, 0.5576, 0.7088], ["O", 0.5089, 0.88, 0.9095], ["O", 0.8684, 0.4472, 0.7027], ["N", 0.5108, 0.0175, 0.7528], ["N", 0.4211, 0.219, 0.6176], ["Al", 0.7721, 0.8952, 0.7709], ["Si", 0.0161, 0.3422, 0.949], ["Al", 0.6812, 0.6671, 0.9473], ["N", 0.6684, 0.5719, 0.8122], ["Al", 0.0285, 0.4921, 0.8951], ["O", 0.9352, 0.1329, 0.8673], ["Al", 0.0115, 0.1687, 0.9018], ["N", 0.3195, 0.787, 0.6734], ["Si", 0.8727, 0.5429, 0.6251], ["N", 0.9572, 0.4112, 0.8584], ["N", 0.7457, 0.4882, 0.7527], ["Al", 0.1966, 0.8276, 0.8971], ["N", 0.616, 0.8163, 0.621], ["N", 0.3124, 0.3334, 0.6896], ["N", 0.3428, 0.1821, 0.9603], ["N", 0.6394, 0.3162, 0.9589], ["N", 0.1716, 0.8433, 0.9594], ["N", 0.4366, 0.5924, 0.906], ["O", 0.1674, 0.1626, 0.9104], ["N", 0.1853, 0.3248, 0.7673], ["N", 0.3106, 0.6725, 0.756], ["Al", 0.3595, 0.3551, 0.8466], ["Al", 0.1604, 0.6727, 0.9481], ["Al", 0.2777, 0.5555, 0.9239], ["N", 0.7024, 0.4223, 0.6192], ["N", 0.0231, 0.0068, 0.6201], ["O", 0.5336, 0.4048, 0.6635], ["N", 0.0069, 0.7785, 0.9077], ["Si", 0.5178, 0.5594, 0.7999], ["N", 0.1671, 0.5299, 0.8028], ["Al", 0.1794, 0.3669, 0.8074], ["N", 0.97, 0.2691, 0.8116], ["N", 0.1647, 0.465, 0.6709], ["N", 0.5288, 0.0997, 0.8233], ["O", 0.7549, 0.2208, 0.7784], ["Al", 0.4362, 0.1277, 0.7385], ["O", 0.3052, 0.9654, 0.7228], ["N", 0.6983, 0.6214, 0.9113], ["Al", 0.3681, 0.9443, 0.831], ["N", 0.1519, 0.3193, 0.9608], ["O", 0.8462, 0.7042, 0.962], ["Al", 0.0635, 0.1808, 0.7428], ["O", 0.6891, 0.0004, 0.6657], ["N", 0.4976, 0.5126, 0.6165], ["O", 0.1301, 0.8089, 0.7605], ["Si", 0.8314, 0.0684, 0.6846], ["Al", 0.4212, 0.2476, 0.6835], ["O", 0.3319, 0.8864, 0.8657], ["N", 0.0552, 0.3578, 0.9133], ["O", 0.9093, 0.0909, 0.7651], ["N", 0.4885, 0.5247, 0.7634], ["N", 0.3754, 0.0833, 0.6676], ["Al", 0.4623, 0.6596, 0.7435], ["N", 0.4912, 0.9852, 0.6234]]}, "structure_after_r2scan": {"lattice_angstrom": [[9.567, 5.524, 0.0], [-9.567, 5.524, 0.0], [0.0, 0.0, 48.375]], "sites_fractional": [["Ga", 0.0019, 0.4995, 0.5799], ["Ga", 0.1741, 0.8425, 0.5812], ["Ga", 0.0035, 0.9999, 0.581], ["Ga", 0.1619, 0.3287, 0.5798], ["Ga", 0.3314, 0.6632, 0.5799], ["Ga", 0.345, 0.1777, 0.58], ["Ga", 0.5016, 0.503, 0.5776], ["Ga", 0.666, 0.8321, 0.5819], ["Ga", 0.4996, 0.9984, 0.5809], ["Ga", 0.6718, 0.3416, 0.5808], ["Ga", 0.8427, 0.678, 0.5812], ["Ga", 0.8277, 0.1601, 0.5816], ["N", 0.1687, 0.6714, 0.5677], ["N", 0.3382, 0.0055, 0.567], ["N", 0.172, 0.1686, 0.5674], ["N", 0.3289, 0.4971, 0.5662], ["N", 0.4988, 0.8323, 0.5668], ["N", 0.508, 0.3409, 0.5652], ["N", 0.6735, 0.6715, 0.5673], ["N", 0.8342, 0.9959, 0.5667], ["N", 0.6651, 0.1694, 0.5682], ["N", 0.8392, 0.5078, 0.5669], ["N", 0.0079, 0.8377, 0.5667], ["N", 0.9953, 0.3298, 0.5668], ["Ga", 0.167, 0.6678, 0.5268], ["Ga", 0.3342, 0.0006, 0.5266], ["Ga", 0.1673, 0.1668, 0.5267], ["Ga", 0.3321, 0.4993, 0.526], ["Ga", 0.5002, 0.8335, 0.5266], ["Ga", 0.5013, 0.334, 0.5257], ["Ga", 0.6688, 0.6686, 0.5266], ["Ga", 0.8333, 0.999, 0.5269], ["Ga", 0.6665, 0.1671, 0.5271], ["Ga", 0.834, 0.5013, 0.5266], ["Ga", 0.0011, 0.834, 0.5265], ["Ga", 0.9987, 0.3323, 0.5265], ["N", 0.0, 0.5, 0.5131], ["N", 0.1667, 0.8333, 0.5131], ["N", 0.0, 0.0, 0.5131], ["N", 0.1667, 0.3333, 0.5131], ["N", 0.3333, 0.6667, 0.5131], ["N", 0.3333, 0.1667, 0.5131], ["N", 0.5, 0.5, 0.5131], ["N", 0.6667, 0.8333, 0.5131], ["N", 0.5, 0.0, 0.5131], ["N", 0.6667, 0.3333, 0.5131], ["N", 0.8333, 0.6667, 0.5131], ["N", 0.8333, 0.1667, 0.5131], ["Ga", 0.0, 0.5, 0.4726], ["Ga", 0.1667, 0.8333, 0.4726], ["Ga", 0.0, 0.0, 0.4726], ["Ga", 0.1667, 0.3333, 0.4726], ["Ga", 0.3333, 0.6667, 0.4726], ["Ga", 0.3333, 0.1667, 0.4726], ["Ga", 0.5, 0.5, 0.4726], ["Ga", 0.6667, 0.8333, 0.4726], ["Ga", 0.5, 0.0, 0.4726], ["Ga", 0.6667, 0.3333, 0.4726], ["Ga", 0.8333, 0.6667, 0.4726], ["Ga", 0.8333, 0.1667, 0.4726], ["N", 0.1667, 0.6667, 0.4594], ["N", 0.3333, 1.0, 0.4594], ["N", 0.1667, 0.1667, 0.4594], ["N", 0.3333, 0.5, 0.4594], ["N", 0.5, 0.8333, 0.4594], ["N", 0.5, 0.3333, 0.4594], ["N", 0.6667, 0.6667, 0.4594], ["N", 0.8333, 1.0, 0.4594], ["N", 0.6667, 0.1667, 0.4594], ["N", 0.8333, 0.5, 0.4594], ["N", 0.0, 0.8333, 0.4594], ["N", 1.0, 0.3333, 0.4594], ["Ga", 0.1667, 0.6667, 0.4189], ["Ga", 0.3333, 1.0, 0.4189], ["Ga", 0.1667, 0.1667, 0.4189], ["Ga", 0.3333, 0.5, 0.4189], ["Ga", 0.5, 0.8333, 0.4189], ["Ga", 0.5, 0.3333, 0.4189], ["Ga", 0.6667, 0.6667, 0.4189], ["Ga", 0.8333, 1.0, 0.4189], ["Ga", 0.6667, 0.1667, 0.4189], ["Ga", 0.8333, 0.5, 0.4189], ["Ga", 0.0, 0.8333, 0.4189], ["Ga", 1.0, 0.3333, 0.4189], ["N", 0.0, 0.5, 0.4057], ["N", 0.1667, 0.8333, 0.4057], ["N", 0.0, 0.0, 0.4057], ["N", 0.1667, 0.3333, 0.4057], ["N", 0.3333, 0.6667, 0.4057], ["N", 0.3333, 0.1667, 0.4057], ["N", 0.5, 0.5, 0.4057], ["N", 0.6667, 0.8333, 0.4057], ["N", 0.5, 0.0, 0.4057], ["N", 0.6667, 0.3333, 0.4057], ["N", 0.8333, 0.6667, 0.4057], ["N", 0.8333, 0.1667, 0.4057], ["Ga", 0.0, 0.5, 0.3652], ["Ga", 0.1667, 0.8333, 0.3652], ["Ga", 0.0, 0.0, 0.3652], ["Ga", 0.1667, 0.3333, 0.3652], ["Ga", 0.3333, 0.6667, 0.3652], ["Ga", 0.3333, 0.1667, 0.3652], ["Ga", 0.5, 0.5, 0.3652], ["Ga", 0.6667, 0.8333, 0.3652], ["Ga", 0.5, 0.0, 0.3652], ["Ga", 0.6667, 0.3333, 0.3652], ["Ga", 0.8333, 0.6667, 0.3652], ["Ga", 0.8333, 0.1667, 0.3652], ["N", 0.1667, 0.6667, 0.352], ["N", 0.3333, 1.0, 0.352], ["N", 0.1667, 0.1667, 0.352], ["N", 0.3333, 0.5, 0.352], ["N", 0.5, 0.8333, 0.352], ["N", 0.5, 0.3333, 0.352], ["N", 0.6667, 0.6667, 0.352], ["N", 0.8333, 1.0, 0.352], ["N", 0.6667, 0.1667, 0.352], ["N", 0.8333, 0.5, 0.352], ["N", 0.0, 0.8333, 0.352], ["N", 1.0, 0.3333, 0.352], ["H", 0.3333, 1.0, 0.3309], ["H", 0.1667, 0.1667, 0.3309], ["H", 0.3333, 0.5, 0.3309], ["H", 0.5, 0.8333, 0.3309], ["H", 0.6667, 0.6667, 0.3309], ["H", 0.6667, 0.1667, 0.3309], ["H", 0.8333, 0.5, 0.3309], ["H", 0.0, 0.8333, 0.3309], ["H", 1.0, 0.3333, 0.3309], ["Ga", 0.9968, 0.4941, 0.9991], ["Ga", 0.1636, 0.8305, 0.9999], ["Ga", 0.9982, 0.9959, 0.9992], ["Ga", 0.1629, 0.3298, 0.9996], ["Ga", 0.3272, 0.6599, 0.9968], ["Ga", 0.3312, 0.1657, 0.0009], ["Ga", 0.4982, 0.4957, 0.0016], ["Ga", 0.6606, 0.8276, 0.9993], ["Ga", 0.4984, 0.9973, 0.0001], ["Ga", 0.6622, 0.3326, 0.9983], ["Ga", 0.8336, 0.6665, 0.0007], ["Ga", 0.8347, 0.1686, 0.001], ["N", 0.1646, 0.6639, 0.0127], ["N", 0.3317, 0.9979, 0.0131], ["N", 0.1637, 0.1629, 0.0136], ["N", 0.3319, 0.498, 0.0123], ["N", 0.4944, 0.8277, 0.0125], ["N", 0.498, 0.3308, 0.014], ["N", 0.6649, 0.664, 0.0132], ["N", 0.8299, 0.9963, 0.0125], ["N", 0.665, 0.1663, 0.013], ["N", 0.8302, 0.4976, 0.0122], ["N", 0.9989, 0.8316, 0.0137], ["N", 0.9992, 0.3317, 0.0146], ["Ga", 0.1667, 0.6662, 0.053], ["Ga", 0.3331, 0.9996, 0.0536], ["Ga", 0.166, 0.1663, 0.0536], ["Ga", 0.3326, 0.5002, 0.0532], ["Ga", 0.4987, 0.8321, 0.0531], ["Ga", 0.5001, 0.3328, 0.054], ["Ga", 0.6667, 0.6668, 0.0538], ["Ga", 0.8331, 0.9996, 0.0532], ["Ga", 0.6665, 0.167, 0.0534], ["Ga", 0.8331, 0.4993, 0.0531], ["Ga", 0.0003, 0.8336, 0.0538], ["Ga", 0.0002, 0.3335, 0.0541], ["N", 0.0, 0.5, 0.0669], ["N", 0.1667, 0.8333, 0.0669], ["N", 0.0, 0.0, 0.0669], ["N", 0.1667, 0.3333, 0.0669], ["N", 0.3333, 0.6667, 0.0669], ["N", 0.3333, 0.1667, 0.0669], ["N", 0.5, 0.5, 0.0669], ["N", 0.6667, 0.8333, 0.0669], ["N", 0.5, 0.0, 0.0669], ["N", 0.6667, 0.3333, 0.0669], ["N", 0.8333, 0.6667, 0.0669], ["N", 0.8333, 0.1667, 0.0669], ["Ga", 0.0, 0.5, 0.1074], ["Ga", 0.1667, 0.8333, 0.1074], ["Ga", 0.0, 0.0, 0.1074], ["Ga", 0.1667, 0.3333, 0.1074], ["Ga", 0.3333, 0.6667, 0.1074], ["Ga", 0.3333, 0.1667, 0.1074], ["Ga", 0.5, 0.5, 0.1074], ["Ga", 0.6667, 0.8333, 0.1074], ["Ga", 0.5, 0.0, 0.1074], ["Ga", 0.6667, 0.3333, 0.1074], ["Ga", 0.8333, 0.6667, 0.1074], ["Ga", 0.8333, 0.1667, 0.1074], ["N", 0.1667, 0.6667, 0.1206], ["N", 0.3333, 1.0, 0.1206], ["N", 0.1667, 0.1667, 0.1206], ["N", 0.3333, 0.5, 0.1206], ["N", 0.5, 0.8333, 0.1206], ["N", 0.5, 0.3333, 0.1206], ["N", 0.6667, 0.6667, 0.1206], ["N", 0.8333, 1.0, 0.1206], ["N", 0.6667, 0.1667, 0.1206], ["N", 0.8333, 0.5, 0.1206], ["N", 0.0, 0.8333, 0.1206], ["N", 1.0, 0.3333, 0.1206], ["Ga", 0.1667, 0.6667, 0.1611], ["Ga", 0.3333, 1.0, 0.1611], ["Ga", 0.1667, 0.1667, 0.1611], ["Ga", 0.3333, 0.5, 0.1611], ["Ga", 0.5, 0.8333, 0.1611], ["Ga", 0.5, 0.3333, 0.1611], ["Ga", 0.6667, 0.6667, 0.1611], ["Ga", 0.8333, 1.0, 0.1611], ["Ga", 0.6667, 0.1667, 0.1611], ["Ga", 0.8333, 0.5, 0.1611], ["Ga", 0.0, 0.8333, 0.1611], ["Ga", 1.0, 0.3333, 0.1611], ["N", 0.0, 0.5, 0.1743], ["N", 0.1667, 0.8333, 0.1743], ["N", 0.0, 0.0, 0.1743], ["N", 0.1667, 0.3333, 0.1743], ["N", 0.3333, 0.6667, 0.1743], ["N", 0.3333, 0.1667, 0.1743], ["N", 0.5, 0.5, 0.1743], ["N", 0.6667, 0.8333, 0.1743], ["N", 0.5, 0.0, 0.1743], ["N", 0.6667, 0.3333, 0.1743], ["N", 0.8333, 0.6667, 0.1743], ["N", 0.8333, 0.1667, 0.1743], ["Ga", 0.0, 0.5, 0.2148], ["Ga", 0.1667, 0.8333, 0.2148], ["Ga", 0.0, 0.0, 0.2148], ["Ga", 0.1667, 0.3333, 0.2148], ["Ga", 0.3333, 0.6667, 0.2148], ["Ga", 0.3333, 0.1667, 0.2148], ["Ga", 0.5, 0.5, 0.2148], ["Ga", 0.6667, 0.8333, 0.2148], ["Ga", 0.5, 0.0, 0.2148], ["Ga", 0.6667, 0.3333, 0.2148], ["Ga", 0.8333, 0.6667, 0.2148], ["Ga", 0.8333, 0.1667, 0.2148], ["N", 0.1667, 0.6667, 0.228], ["N", 0.3333, 1.0, 0.228], ["N", 0.1667, 0.1667, 0.228], ["N", 0.3333, 0.5, 0.228], ["N", 0.5, 0.8333, 0.228], ["N", 0.5, 0.3333, 0.228], ["N", 0.6667, 0.6667, 0.228], ["N", 0.8333, 1.0, 0.228], ["N", 0.6667, 0.1667, 0.228], ["N", 0.8333, 0.5, 0.228], ["N", 0.0, 0.8333, 0.228], ["N", 1.0, 0.3333, 0.228], ["H", 0.3333, 1.0, 0.2491], ["H", 0.1667, 0.1667, 0.2491], ["H", 0.3333, 0.5, 0.2491], ["H", 0.5, 0.8333, 0.2491], ["H", 0.6667, 0.6667, 0.2491], ["H", 0.6667, 0.1667, 0.2491], ["H", 0.8333, 0.5, 0.2491], ["H", 0.0, 0.8333, 0.2491], ["H", 1.0, 0.3333, 0.2491], ["N", 0.4766, 0.6742, 0.8089], ["N", 0.3503, 0.3748, 0.8087], ["N", 0.3896, 0.2307, 0.7599], ["N", 0.4996, 0.9979, 0.9593], ["Si", 0.8252, 0.1295, 0.7914], ["N", 0.4533, 0.3317, 0.914], ["O", 0.3888, 0.5756, 0.7098], ["N", 0.0143, 0.4851, 0.9604], ["O", 0.838, 0.4701, 0.8972], ["N", 0.9822, 0.1511, 0.6708], ["N", 0.8879, 0.735, 0.7162], ["Al", 0.3162, 0.7941, 0.6355], ["Al", 0.3147, 0.1635, 0.8967], ["N", 0.8427, 0.7758, 0.7739], ["N", 0.7769, 0.1159, 0.7137], ["Al", 0.9001, 0.3134, 0.716], ["O", 0.0346, 0.0013, 0.7261], ["Al", 0.7791, 0.592, 0.7849], ["Si", 0.7609, 0.3298, 0.8728], ["Si", 0.3322, 0.3298, 0.7732], ["N", 0.8366, 0.1773, 0.9603], ["O", 0.8048, 0.6377, 0.8622], ["N", 0.1658, 0.6402, 0.909], ["Al", 0.468, 0.9961, 0.891], ["Si", 0.5146, 0.494, 0.8983], ["Al", 0.5112, 0.7441, 0.8883], ["N", 0.8009, 0.1023, 0.6188], ["Al", 0.2886, 0.8267, 0.7595], ["Al", 0.9861, 0.82, 0.7499], ["Si", 0.4921, 0.325, 0.9478], ["N", 0.3416, 0.8431, 0.7989], ["N", 0.2093, 0.8892, 0.6233], ["Al", 0.1601, 0.163, 0.9484], ["Al", 0.1355, 0.4719, 0.7635], ["N", 0.6537, 0.8185, 0.9587], ["O", 0.0432, 0.8873, 0.6698], ["Si", 0.6606, 0.5173, 0.8466], ["Si", 0.5298, 0.3798, 0.6295], ["O", 0.8717, 0.4923, 0.7983], ["O", 0.1091, 0.3055, 0.6181], ["Al", 0.5337, 0.0149, 0.791], ["Al", 0.3032, 0.6136, 0.6821], ["O", 0.9584, 0.392, 0.7509], ["O", 0.0576, 0.2865, 0.7167], ["N", 0.3139, 0.6313, 0.6209], ["N", 0.3223, 0.6715, 0.9565], ["N", 0.689, 0.9616, 0.7986], ["Si", 0.1327, 0.3003, 0.6849], ["N", 0.6675, 0.3667, 0.8508], ["Si", 0.8342, 0.634, 0.8957], ["N", 0.6159, 0.8665, 0.8622], ["Al", 0.975, 0.1323, 0.6321], ["N", 0.9962, 0.9927, 0.9588], ["O", 0.5062, 0.2501, 0.7143], ["Si", 0.0391, 0.87, 0.6339], ["Al", 0.3021, 0.9165, 0.6878], ["Al", 0.6653, 0.1674, 0.9514], ["Si", 0.4547, 0.4864, 0.6881], ["N", 0.3219, 0.0022, 0.9102], ["Al", 0.8248, 0.9915, 0.9487], ["Al", 0.539, 0.3946, 0.7408], ["N", 0.824, 0.0148, 0.9132], ["N", 0.9922, 0.4959, 0.6203], ["Al", 0.71, 0.7351, 0.7169], ["N", 0.6603, 0.1532, 0.8848], ["Al", 0.3314, 0.0008, 0.9485], ["Al", 0.5035, 0.2096, 0.8446], ["N", 0.9071, 0.7021, 0.6228], ["O", 0.8143, 0.8938, 0.6927], ["Al", 0.7869, 0.5324, 0.7157], ["Al", 0.9714, 0.443, 0.8191], ["Al", 0.8095, 0.3781, 0.7688], ["N", 0.3411, 0.1829, 0.8593], ["Si", 0.4772, 0.6376, 0.6295], ["Si", 0.6475, 0.9722, 0.6318], ["O", 0.1704, 0.3277, 0.8462], ["O", 0.5294, 0.4861, 0.9623], ["Al", 0.7406, 0.0262, 0.8822], ["Al", 0.1299, 0.464, 0.6339], ["Al", 0.6006, 0.8318, 0.8263], ["Al", 0.4931, 0.8308, 0.9468], ["N", 0.6265, 0.8129, 0.7401], ["O", 0.4585, 0.6036, 0.6639], ["Al", 0.9947, 0.8279, 0.9446], ["Si", 0.964, 0.8897, 0.6981], ["N", 0.5086, 0.49, 0.8625], ["Al", 0.3158, 0.6687, 0.797], ["Al", 0.6256, 0.9843, 0.7335], ["Si", 0.3771, 0.0546, 0.6329], ["Al", 0.9902, 0.2633, 0.8493], ["N", 0.6059, 0.541, 0.7091], ["O", 0.4925, 0.8659, 0.9099], ["O", 0.8521, 0.4297, 0.7029], ["N", 0.4869, 0.9948, 0.753], ["N", 0.414, 0.2081, 0.6175], ["Al", 0.7533, 0.8745, 0.7714], ["Si", 0.0038, 0.3318, 0.9492], ["Al", 0.6693, 0.657, 0.9473], ["N", 0.6492, 0.5508, 0.8123], ["Al", 0.0117, 0.4775, 0.8954], ["O", 0.9175, 0.1159, 0.8677], ["Al", 0.9946, 0.1542, 0.9021], ["N", 0.3068, 0.7722, 0.6731], ["Si", 0.8655, 0.5329, 0.6252], ["N", 0.9383, 0.3948, 0.8588], ["N", 0.7265, 0.4684, 0.7529], ["Al", 0.1808, 0.8139, 0.897], ["N", 0.6085, 0.8044, 0.621], ["N", 0.2989, 0.3175, 0.6897], ["N", 0.3322, 0.1727, 0.9603], ["N", 0.629, 0.306, 0.9588], ["N", 0.1598, 0.8335, 0.9593], ["N", 0.421, 0.5779, 0.9063], ["O", 0.1526, 0.1511, 0.9107], ["N", 0.1646, 0.304, 0.768], ["N", 0.2915, 0.6508, 0.7567], ["Al", 0.3401, 0.3399, 0.8472], ["Al", 0.1476, 0.6622, 0.9483], ["Al", 0.2636, 0.5444, 0.9243], ["N", 0.6953, 0.412, 0.6195], ["N", 0.016, 0.9972, 0.6202], ["O", 0.5199, 0.3896, 0.6637], ["N", 0.9918, 0.7655, 0.9076], ["Si", 0.4983, 0.5387, 0.8005], ["N", 0.1465, 0.5086, 0.803], ["Al", 0.159, 0.3463, 0.8079], ["N", 0.9489, 0.2494, 0.8122], ["N", 0.1529, 0.4501, 0.671], ["N", 0.5072, 0.0843, 0.8232], ["O", 0.7325, 0.1977, 0.7787], ["Al", 0.4136, 0.1079, 0.7385], ["O", 0.285, 0.9544, 0.7213], ["N", 0.6834, 0.6088, 0.9114], ["Al", 0.3506, 0.9253, 0.8313], ["N", 0.1414, 0.311, 0.9608], ["O", 0.8353, 0.6959, 0.962], ["Al", 0.0431, 0.1621, 0.7432], ["O", 0.6772, 0.9851, 0.6655], ["N", 0.4914, 0.5018, 0.6166], ["O", 0.1177, 0.7954, 0.7606], ["Si", 0.8167, 0.0516, 0.685], ["Al", 0.4078, 0.2313, 0.6836], ["O", 0.3121, 0.8709, 0.8661], ["N", 0.0386, 0.3436, 0.9134], ["O", 0.8899, 0.0711, 0.7657], ["N", 0.4692, 0.504, 0.7639], ["N", 0.3681, 0.0701, 0.6671], ["Al", 0.4441, 0.6399, 0.7441], ["N", 0.4826, 0.9731, 0.623]]}, "definitions": "The barrier for holes is the channel's valence edge less the insulator's, and that for electrons is the insulator's conduction edge less the channel's. By our own rule, the glass's valence edge passes over one filled level for every 20 anions, which in oxides usually puts it 0.2 to 0.7 eV under the highest, and with nitrogen can put it further. Its conduction edge passes over up to as many empty levels that are spread over fewer than ten atoms.", "run_times": ["r²SCAN and HSE06 on the channel's crystal (4 atoms): 11 s on 16 vCPUs (Intel Xeon).", "melt, quench and vibrations of the glass with PET-MAD, 6 runs (133 atoms): 2,437 to 2,670 s each on 4 vCPUs (AMD EPYC).", "r²SCAN relaxation of the glass in the DFT code, 6 runs (133 atoms): 77 to 305 s each on 16 vCPUs (AMD EPYC, Intel Xeon).", "levels of the glass in the DFT code, once with HSE06 and twice with dielectric-dependent PBE0, 6 runs (133 atoms): 147 to 272 s each on 16 vCPUs (AMD EPYC, Intel Xeon).", "melt and quench of the insulator on the channel with PET-MAD, 10 runs (317 atoms): 790 to 1,867 s each on 16 vCPUs (AMD EPYC, Intel Xeon).", "r²SCAN relaxation of the stack in the DFT code, 10 runs (407 atoms): 288 to 998 s each on 16 vCPUs (AMD EPYC, Intel Xeon)."]}